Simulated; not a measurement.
{"formula": "Zr6AgBi", "space_group": "Fmmm", "property": "electric field gradients and quadrupole couplings", "method": {"name": "r²SCAN", "program": "dft", "known_error": "In our tests on 74 crystals, 83 quadrupole couplings of various elements lay typically 10% from the measured ones, and within 25% four times in five, though small ones can be far off."}, "notes": ["The gradients are for atoms at rest. Vzz is the tensor's principal value of largest size. A coupling is the size of eQVzz/h, for the isotope's tabulated quadrupole moment Q (Stone, IAEA, INDC(NDS)-0833, 2021, and for Bi arXiv:2503.19488). A site's number counts its element's sites in the structure's order. The gradients are calculated with harder PAW data than usual, which can change the gradients at elements other than Bi by about a tenth.", "Spin–orbit coupling is left out, which can move the gradients at and beside Bi. In our tests it moved some heavy elements' by next to nothing, and Bi's in Bi₂Se₃ by over half."], "caution": "Some of these results are doubtful; see the notes after them.", "values": {"sites": {"Zr1": {"Vzz_1e21_V_per_m2": 8.48, "asymmetry": 0.43, "isotope": "91Zr", "quadrupole_coupling_size_MHz": 36.1, "highest_NQR_line_MHz": 10.5}, "Zr2": {"Vzz_1e21_V_per_m2": 2.14, "asymmetry": 0.53, "isotope": "91Zr", "quadrupole_coupling_size_MHz": 9.1, "highest_NQR_line_MHz": 2.6}, "Ag": {"Vzz_1e21_V_per_m2": 11.4, "asymmetry": 0.66}, "Bi": {"Vzz_1e21_V_per_m2": -19.4, "asymmetry": 0.62, "Vzz_axis": "along b", "isotope": "209Bi", "quadrupole_coupling_size_MHz": 198, "highest_NQR_line_MHz": 32.0}}}, "structure": {"cell": {"a": 6.729, "b": 7.866, "c": 13.608}, "sites": [["Zr", "8i", 0, 0, 0.2487], ["Zr", "16j", 0.25, 0.25, 0.1244], ["Ag", "4a", 0, 0, 0], ["Bi", "4b", 0, 0, 0.5]], "relaxed_in": "r²SCAN", "starting_structure": "a calculated one from the Alexandria database"}, "ground_state": {"method": "r²SCAN", "program": "dft", "energy_above_hull_meV_per_atom": 81, "magnetic_order": "none"}, "notes_on_the_results": {"notes": ["By Löwdin's projections, Bi's p orbital along the axis of Vzz holds 1.29 electrons, and the two across it 1.23 each on average. These counts move charge from anions to cations, so they compare only between sites with like neighbours, and to about 0.03 electron. In our tests an imbalance of under 0.2 electron followed the gradient poorly.", "At Zr1, Zr2 and Ag, a coarser mesh of k-points may change the gradient by up to a quarter, or by 0.04 × 10²¹ V/m² where it is small."]}, "run_times": {"this_property": ["r²SCAN single point with electric field gradients, 2 runs (8 atoms, 800 eV cutoff): 31 s (1,024 k-points) and 66 s (2,304 k-points) on 16 vCPUs (AMD EPYC).", "r²SCAN single point (8 atoms, 512 k-points): 33 s on 4 vCPUs (AMD EPYC).", "Together these used 28 vCPU-minutes."]}}